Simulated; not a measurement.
{"formula": "Y2CuGa3", "space_group": "Fmmm", "property": "electric field gradients and quadrupole couplings", "method": {"name": "r²SCAN", "program": "dft", "known_error": "In our tests on 74 crystals, 83 quadrupole couplings of various elements lay typically 10% from the measured ones, and within 25% four times in five, though small ones can be far off."}, "notes": ["The gradients are for atoms at rest. Vzz is the tensor's principal value of largest size. A coupling is the size of eQVzz/h, for the isotope's tabulated quadrupole moment Q (Stone, IAEA, INDC(NDS)-0833, 2021). A site's number counts its element's sites in the structure's order."], "caution": "Some of these results are doubtful; see the notes after them.", "structure": {"cell": {"a": 7.455, "b": 8.583, "c": 14.876}, "sites": [["Y", "8f", 0.25, 0.25, 0.25], ["Y", "8g", 0.2452, 0, 0], ["Cu", "8i", 0, 0, 0.1673], ["Ga", "8i", 0, 0, 0.3309], ["Ga", "16m", 0, 0.2473, 0.0848]], "relaxed_in": "r²SCAN", "starting_structure": "a guess, made by putting other elements into another crystal's structure, and relaxing or resizing it with learned potentials"}, "values": {"sites": {"Y1": {"Vzz_1e21_V_per_m2": -1.42, "asymmetry": 0.3}, "Y2": {"Vzz_1e21_V_per_m2": -1.02, "asymmetry": 0.06}, "Cu": {"Vzz_1e21_V_per_m2": 5.39, "asymmetry": 0.04, "Vzz_axis": "along a", "isotope": "63Cu", "quadrupole_coupling_size_MHz": 28.7, "highest_NQR_line_MHz": 14.3}, "Ga1": {"Vzz_1e21_V_per_m2": 4.49, "asymmetry": 0.78, "isotope": "69Ga", "quadrupole_coupling_size_MHz": 18.6, "highest_NQR_line_MHz": 10.2}, "Ga2": {"Vzz_1e21_V_per_m2": 6.22, "asymmetry": 0.57, "isotope": "69Ga", "quadrupole_coupling_size_MHz": 25.7, "highest_NQR_line_MHz": 13.6}}}, "ground_state": {"method": "r²SCAN", "program": "dft", "energy_above_hull_meV_per_atom": 0, "magnetic_order": "none"}, "notes_on_the_results": {"notes": ["By Löwdin's projections, Cu's d orbitals hold 9.69 electrons, and dxy + dx²−y² − (dxz + dyz)/2 − dz² is −0.06, with z along the axis of Vzz. These counts move charge from anions to cations, so they compare only between sites with like neighbours, and to about 0.03 electron. A positive imbalance makes Vzz more positive, but uneven p orbitals, which aren't counted, often outweigh it.", "At Y1, Y2, Ga1 and Ga2, a coarser mesh of k-points may change the gradient by up to a quarter, or by 0.04 × 10²¹ V/m² where it is small."]}, "run_times": {"this_property": ["r²SCAN single point with electric field gradients, 2 runs (12 atoms): 14 s (864 k-points) and 16 s (384 k-points) on 16 vCPUs.", "r²SCAN single point (12 atoms, 384 k-points): 13 s on 16 vCPUs (AMD EPYC).", "Together these used 11 vCPU-minutes."]}}